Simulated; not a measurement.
{"defect": "Zr in place of Al", "place": "1.0 Å into the amorphous Al₂O₃ from interface 1, amorphous ZrO₂ under amorphous Al₂O₃", "stack": "amorphous ZrO₂ on amorphous Al₂O₃", "series": ["Zr on the Al site of amorphous Al₂O₃ in a stack of amorphous ZrO₂ on amorphous Al₂O₃, by its depth at interface 1, amorphous ZrO₂ under amorphous Al₂O₃"], "model": "The clean cell has 250 atoms and is 11.0 × 11.0 Å in the plane. It repeats 12 Å of amorphous ZrO₂ and 11 Å of amorphous Al₂O₃, with no vacuum. The periodic stack has 12 Å of amorphous ZrO₂ and 11 Å of amorphous Al₂O₃, with two abrupt interfaces and no hydrogen. Both glasses were melted and quenched together, with walls to keep their cations from mixing, on the learned potential NEP89, and then annealed on the learned potential PET-MAD, while a restraint kept the layers from polarising along the normal. This one was chosen from 8 that r²SCAN relaxed, by their energies, gaps, built-in fields and odd coordinations. It was made with Hf, of which Zr then replaced all. r²SCAN aged it by keeping whichever of 294 local disturbances lowered it, and relaxed its atoms and its period at a fixed area. The glass rearranged a little on that replacement, with atoms moving by up to 1.3 Å. It is one model of many possible local structures.", "method": "Plane-wave PAW DFT in our DFT code, with waves that fade out about a cutoff of 510 eV and end at 561, the one k-point (¼, ¼, ¼) and 0.01 eV of Gaussian smearing. The meta-GGA r²SCAN and the screened hybrid HSE06 each relaxed all the atoms, at a fixed lattice. The learned potential PET-MAD, which knows no charge, relaxed 44 starts near this site and proposed 10 forms. Rough neutral single points, and then the relaxed states' orbitals, suggested which charges could be stable with the Fermi level between about -0.2 and 5.4 eV on HSE06's scale below. No charge past ±4 was tried, nor past ±2 in a cell that differs from the clean one only by an O atom or an added H. r²SCAN relaxed the likeliest forms, and some that were built by rule, with the charge +1, 0 or −1. In each charge that it held, it also relaxed any new form among the lowest two that another learned potential found from those forms and 32 or more distortions. That search had two rounds, whose starts and forms are counted together, repeats included. The second had more and other distortions, and handed up to twice as many forms to r²SCAN. HSE06 relaxed the lowest of them and further starts, with the charge +1, 0 or −1. Each charge's lowest state was then solved again, in every functional, with a free spin and a search for lower electronic states. A charge counts only if it stays at the defect. Its periodic images are removed by this study's own solution of Komsa and Pasquarello's model, with a Gaussian charge and a fitted dipole between layers of calculated permittivity, lined up at the far atoms. As a check, HSE06 relaxed each state again in a cell of twice the area, without that search. A layer's band edges are calculated apart, in the same functional on a k-mesh, and lined up by the potential at its inner atoms. They are the bulk material's, and lack a thin layer's confinement, though a monolayer's are those of the lone sheet. A crystal's have r²SCAN's shift from spin–orbit coupling, which nothing else has, and a glass's lie in the tails of its bands. No energy has vibrations or temperature.", "known_errors": "Against 10 measured levels of dangling bonds at Si and SiC under SiO₂, HSE06 was 0.58 eV off on average (28% of the gap). That failed our check, as it did no better between like cases than predicting no change. On Si its +1/0 levels were on average 0.31 eV too low (28%), and its 0/−1 levels 0.13 eV too high (12%). On SiC those of a C adatom over a second-layer C, which may not be the measured centre, were 2.01 eV too high (62%). Against 46 measured levels of main-group defects in bulk crystals, placed in the middle of such stacks' channels, HSE06 gave a value for 43, and was 0.13 eV off on average (7% of the gap). That missed our marks, but beat predicting no change between like cases. Against 24 measured levels of transition metals placed likewise, HSE06 was 0.18 eV off on average (13% of the gap). That passed our check. Against 9 measured levels in insulators, which are less surely assigned, HSE06 gave a value for 7, and was 0.54 eV off on average (8% of the insulator's calculated gap), mostly too low. That missed our marks, but beat predicting no change between like cases. Against 36 measured valence offsets at insulators, HSE06 was 0.73 eV off on average (36% of their size), mostly too low. That missed our marks, but beat predicting no change between like cases. HSE06's isotropic hyperfine couplings were a median of 22% from 9 measured ones. That missed our marks, but beat predicting no change between like cases. A 4×4 k-mesh moved r²SCAN's formation energies of seven defects by up to 0.03 eV (about 1%) in a stack on Si that is 12 Å wide, and a Si vacancy's by 0.18 eV (about 5%) in one of 11 Å. The search for forms had one round unless the method says two, and it can miss a lower one, above all in a glass. After one round, a harder search put some charge over 0.1 eV lower in r²SCAN in 18 of 70 random defects, by 0.55 eV on average (19% of those formation energies) and up to 1.3. After two, a third round did so in 8 of 50 others, by 0.47 eV on average (23% of those formation energies) and up to 1.0. A state with fewer than two unpaired electrons had our DFT code's light search for lower electronic states, and its standard one lowered none of 180 such states. In 139 defects, VASP's r²SCAN levels on the same structures differed by 0.02 eV on average (0.8% of the first layer's HSE06 gap).", "notes": ["A cell of twice the area moves HSE06's energy of charge −1 by +0.22 eV, so the values aren't converged to better than that.", "In a cell of twice the area, charge −1 relaxed to other bonds, which is part of its change there.", "A level within about 1 eV of an edge of amorphous Al₂O₃ may be that of a carrier which the glass traps by itself, beside the defect."], "conventions": "Edges, levels and orbitals count from each functional's own valence edge of amorphous ZrO₂, where that layer comes nearest to the defect. A formation energy has the Fermi level there, and exchanges atoms with hcp Zr and fcc Al. A solid element has its r²SCAN structure, a dense k-mesh, and no spin unless it's Cr, Mn, Fe, Co or Ni. A hybrid's energy for a metal is a doubtful zero, as the program often warned there of an unstable state, and its search lowered Co and Ni by 0.1 to 0.3 eV an atom. Atoms keep their numbers in the clean stack. The near atoms' places count from the defect's centre, with z across the layers. Each is at its periodic image nearest that, so a bond may cross the cell's edge. An IAO charge is an atom's charge in our DFT code's intrinsic atomic orbitals. A distortion includes any shift of whole layers against each other, which so small a cell can exaggerate.", "the_site_in_the_clean_stack_in_HSE06": {"atoms": [{"atom": "Al134", "bonds_angstrom": ["O 1.835", "O 1.838", "O 1.848", "O 1.949", "O 1.950"], "iao_charge": 1.27}]}, "band_edges_eV": {"HSE06": {"amorphous ZrO₂": {"valence": 0.0, "conduction": 5.06}, "amorphous Al₂O₃": {"valence": -0.02, "conduction": 5.42}}, "HISS": {"amorphous ZrO₂": {"valence": 0.0, "conduction": 5.85}, "amorphous Al₂O₃": {"valence": -0.09, "conduction": 6.42}}, "TASK": {"amorphous ZrO₂": {"valence": 0.0, "conduction": 4.67}, "amorphous Al₂O₃": {"valence": 0.06, "conduction": 6.18}}, "r²SCAN": {"amorphous ZrO₂": {"valence": 0.0, "conduction": 3.99}, "amorphous Al₂O₃": {"valence": 0.07, "conduction": 4.45}}}, "lowest held charges as the Fermi level rises through the gap of amorphous ZrO₂": {"HSE06": ["+1", "−1"], "HISS": ["+1", "−1"], "TASK": ["+1", "−1"], "r²SCAN": ["+1", "−1"]}, "charge_transition_levels": [{"charges": "+1/0", "eV": {"HSE06": 4.81, "HISS": 5.46, "TASK": 4.29, "r²SCAN": 3.92}, "against amorphous ZrO₂": {"in the gap": ["HSE06", "HISS", "TASK", "r²SCAN"]}, "in_HSE06": {"both_charges_can_be_the_lowest": false, "mass_weighted_distortion_angstrom_root_u": 6.6, "note": "The two charges differ in their bonds, so the distortion and any relaxation energy include that rebonding, which may have a barrier.", "note_on_the_distortion": "Its largest move is Al168's, about 6 Å from the defect, and may be a rearrangement of the stack's own. The atoms within 5 Å of the defect give 4.0 Å√u.", "from the edges of amorphous ZrO₂, eV": {"over_valence": 4.81, "under_conduction": 0.26}, "from the edges of amorphous Al₂O₃, eV": {"over_valence": 4.82, "under_conduction": 0.61}, "at the fixed atoms of charge 0": {"vertical_level_eV": 3.13, "relaxation_energy_eV": 1.68}, "eV in a cell of twice the area": 4.79}}, {"charges": "+1/−1", "eV": {"HSE06": 4.63, "HISS": 5.29, "TASK": 4.21, "r²SCAN": 3.83}, "against amorphous ZrO₂": {"in the gap": ["HSE06", "HISS", "TASK", "r²SCAN"]}, "in_HSE06": {"both_charges_can_be_the_lowest": true, "mass_weighted_distortion_angstrom_root_u": 10.2, "note": "The two charges differ in their bonds, so the distortion and any relaxation energy include that rebonding, which may have a barrier.", "note_on_the_distortion": "Its largest move is Al168's, about 6 Å from the defect, and may be a rearrangement of the stack's own. The atoms within 5 Å of the defect give 6.8 Å√u.", "from the edges of amorphous ZrO₂, eV": {"over_valence": 4.63, "under_conduction": 0.43}, "from the edges of amorphous Al₂O₃, eV": {"over_valence": 4.64, "under_conduction": 0.79}, "eV in a cell of twice the area": 4.75}}, {"charges": "0/−1", "eV": {"HSE06": 4.45, "HISS": 5.11, "TASK": 4.13, "r²SCAN": 3.74}, "against amorphous ZrO₂": {"in the gap": ["HSE06", "HISS", "TASK", "r²SCAN"]}, "in_HSE06": {"both_charges_can_be_the_lowest": false, "mass_weighted_distortion_angstrom_root_u": 5.8, "note": "The two charges differ in their bonds, so the distortion and any relaxation energy include that rebonding, which may have a barrier.", "from the edges of amorphous ZrO₂, eV": {"over_valence": 4.45, "under_conduction": 0.61}, "from the edges of amorphous Al₂O₃, eV": {"over_valence": 4.47, "under_conduction": 0.97}, "at the fixed atoms of charge −1": {"vertical_level_eV": 3.19, "relaxation_energy_eV": 1.26}, "eV in a cell of twice the area": 4.71}}], "U = E(q+1) + E(q−1) − 2E(q), in eV, by q": {"0": {"HSE06": -0.36, "HISS": -0.34, "TASK": -0.15, "r²SCAN": -0.18}}, "charge_states": [{"charge": "+1", "formation_energy_eV": {"HSE06": -4.32, "HISS": -4.97, "r²SCAN": -3.47}, "in_HSE06": {"net_spin_moment_mu_B": 0, "atoms": [{"atom": "Zr251", "bonds_angstrom": {"O247": 1.944, "O238": 2.003, "O242": 2.124, "O232": 2.157, "O191": 2.193, "O228": 2.385, "O88": 2.63}, "iao_charge": 1.66}, {"atom": "Al168", "bonds_angstrom": {"O196": 1.743, "O190": 1.78, "O78": 1.786, "O115": 1.852}, "bond_angles_degrees": [85.4, 104.2, 106.3, 116.2, 117.7, 124.6], "iao_charge": 1.36, "iao_charge_in_the_clean_stack": 1.36}, {"atom": "O244", "bonds_angstrom": {"Al132": 1.868, "Al131": 1.927, "Zr22": 2.027}, "bond_angles_degrees": [97.0, 120.0, 130.8], "iao_charge": -0.83, "iao_charge_in_the_clean_stack": -0.83}], "new_bonds_angstrom": {"O88–Zr251": 2.63, "O115–Al168": 1.85, "Al131–O244": 1.93, "O191–Zr251": 2.19, "O228–Zr251": 2.38, "O232–Zr251": 2.16, "O238–Zr251": 2.0, "O242–Zr251": 2.12, "O247–Zr251": 1.94}, "broken_bonds_angstrom": {"Al168–O244": 2.81}, "largest_move_of_a_host_atom_angstrom": {"within 5 Å": 0.51, "beyond": 0.66}, "included_correction_for_periodic_images_eV": 0.07, "near_atoms_angstrom": {"Zr251": [0.07, -0.19, -0.02], "O242": [-0.57, 1.84, 0.03], "O238": [1.04, 0.65, -1.56], "O247": [-1.43, -0.89, -1.05], "O191": [-0.71, 0.26, 1.99], "O232": [1.94, -0.98, 0.7], "O228": [-0.61, -2.26, 0.97], "O88": [0.86, -2.5, -0.99], "Al131": [-0.86, -2.81, -0.77], "Al162": [-0.61, 2.52, 1.67], "Zr24": [-0.18, 2.42, -1.93], "Al124": [1.18, -2.61, 1.19], "Al133": [0.73, 0.3, 3.15], "Al152": [-2.58, 0.48, 2.19], "O206": [0.75, 2.12, 2.74], "Al158": [3.47, -0.91, -0.26], "O116": [-2.99, -1.19, 1.61], "O190": [-0.5, 4.31, 1.47], "O244": [-0.79, -4.69, -0.36], "O78": [-2.14, -4.14, 2.36], "Al132": [0.57, 5.27, 0.38], "O196": [-3.23, 4.52, 0.8], "Al168": [-2.02, 5.15, 1.89], "Zr22": [-1.8, -5.34, -1.99], "O115": [-2.27, 4.78, 3.68]}}, "change of HSE06's formation energy in a cell of twice the area, eV": -0.02, "higher_forms_without_the_electronic_search": {"r²SCAN": [{"eV_higher": 0.15, "net_spin_moment_mu_B": 0, "new_bonds_angstrom": {"Zr22–O53": 2.42, "O88–Zr251": 2.75, "Al131–O244": 2.09, "O191–Zr251": 2.16, "O228–Zr251": 2.44, "O232–Zr251": 2.15, "O238–Zr251": 2.02, "O242–Zr251": 2.12, "O247–Zr251": 1.96}}]}}, {"charge": "0", "formation_energy_eV": {"HSE06": 0.49, "HISS": 0.48, "r²SCAN": 0.45}, "in_HSE06": {"net_spin_moment_mu_B": 1, "atoms": [{"atom": "Zr251", "bonds_angstrom": {"O247": 2.009, "O238": 2.049, "O242": 2.082, "O191": 2.195, "O232": 2.245, "O228": 2.546}, "iao_charge": 1.48}, {"atom": "Zr24", "bonds_angstrom": {"O64": 2.058, "O48": 2.076, "O106": 2.097, "O242": 2.114, "O238": 2.16, "O94": 2.37}, "iao_charge": 1.47, "iao_charge_in_the_clean_stack": 1.66}], "new_bonds_angstrom": {"Zr22–O94": 2.63, "Al131–O244": 2.23, "O191–Zr251": 2.19, "O228–Zr251": 2.55, "O232–Zr251": 2.24, "O238–Zr251": 2.05, "O242–Zr251": 2.08, "O247–Zr251": 2.01}, "largest_move_of_a_host_atom_angstrom": {"within 5 Å": 0.41, "beyond": 0.31}, "hirshfeld_spins": {"Zr251": 0.37, "Zr24": 0.34}, "hyperfine_couplings_MHz": [{"atom": "Zr251", "isotope": "Zr-91", "isotropic": 49.1, "principal_values": [26.5, 54.1, 66.7]}, {"atom": "Zr24", "isotope": "Zr-91", "isotropic": 12.8, "principal_values": [-5.8, 18.9, 25.2]}, {"atom": "O242", "isotope": "O-17", "isotropic": -5.3, "principal_values": [-15.8, -0.8, 0.6]}, {"atom": "O247", "isotope": "O-17", "isotropic": -3.8, "principal_values": [-11.3, -0.3, 0.3]}], "localised_orbitals": [{"eV": 3.6, "spin": "up", "filling": 1.0, "share_on_the_near_atoms": 0.85, "largest_shares": {"Zr251": 0.31, "Zr24": 0.29, "O242": 0.07, "O238": 0.07}}], "included_correction_for_periodic_images_eV": 0.0, "near_atoms_angstrom": {"Zr251": [0.0, 0.0, 0.0], "O247": [-1.43, -0.9, -1.08], "O238": [1.22, 0.72, -1.48], "O242": [-0.53, 2.01, 0.16], "O191": [-0.75, 0.26, 2.05], "O232": [1.92, -0.97, 0.64], "O228": [-0.68, -2.25, 0.98], "Al131": [-0.93, -2.66, -0.77], "O88": [0.83, -2.68, -0.95], "Zr24": [-0.24, 2.25, -1.92], "Al124": [1.11, -2.57, 1.1], "Al133": [0.71, 0.3, 3.15], "Al162": [-0.63, 2.64, 1.81], "Al152": [-2.6, 0.5, 2.21], "O206": [0.75, 2.13, 2.78], "Al158": [3.47, -0.91, -0.27], "O116": [-3.01, -1.17, 1.59], "O48": [-1.69, 1.24, -3.01], "O106": [0.91, 2.0, -3.66], "O94": [0.59, 4.34, -1.16], "O64": [-1.62, 3.66, -2.52]}}, "change of HSE06's formation energy in a cell of twice the area, eV": -0.04, "higher_forms_without_the_electronic_search": {"r²SCAN": [{"eV_higher": 0.56, "net_spin_moment_mu_B": 1, "new_bonds_angstrom": {"Zr22–O94": 2.29, "Zr24–O247": 2.22, "O115–Al168": 2.06, "Al131–O244": 1.81, "O191–Zr251": 2.18, "O228–Zr251": 2.37, "O232–Zr251": 2.22, "O238–Zr251": 2.07, "O242–Zr251": 2.13, "O247–Zr251": 2.01}, "broken_bonds_angstrom": {"Zr24–O94": 3.16, "Al131–O247": 3.07}}]}}, {"charge": "−1", "formation_energy_eV": {"HSE06": 4.94, "HISS": 5.6, "r²SCAN": 4.19}, "in_HSE06": {"net_spin_moment_mu_B": 0, "atoms": [{"atom": "Zr251", "bonds_angstrom": {"O247": 2.017, "O238": 2.038, "O242": 2.114, "O191": 2.184, "O232": 2.363, "O228": 2.487}, "iao_charge": 1.4}, {"atom": "Zr27", "bonds_angstrom": {"O103": 2.024, "O53": 2.029, "O215": 2.066, "O110": 2.13, "O117": 2.269, "O93": 2.4, "O44": 2.706}, "iao_charge": 1.63, "iao_charge_in_the_clean_stack": 1.65}, {"atom": "O192", "bonds_angstrom": {"Zr39": 2.071, "Zr19": 2.082, "Zr23": 2.253}, "bond_angles_degrees": [107.8, 107.9, 133.6], "iao_charge": -0.8, "iao_charge_in_the_clean_stack": -0.81}], "new_bonds_angstrom": {"Zr22–O94": 2.33, "Al131–O244": 1.96, "O191–Zr251": 2.18, "O228–Zr251": 2.49, "O232–Zr251": 2.36, "O238–Zr251": 2.04, "O242–Zr251": 2.11, "O247–Zr251": 2.02}, "broken_bonds_angstrom": {"Zr27–O192": 2.89}, "largest_move_of_a_host_atom_angstrom": {"within 5 Å": 0.66, "beyond": 0.48}, "localised_orbitals": [{"eV": 3.61, "spin": "both", "filling": 1.0, "share_on_the_near_atoms": 0.83, "largest_shares": {"Zr24": 0.28, "Zr251": 0.21, "Zr2": 0.15, "O242": 0.07}}], "included_correction_for_periodic_images_eV": -0.02, "near_atoms_angstrom": {"Zr251": [-0.17, -0.06, -0.02], "O238": [1.03, 0.57, -1.54], "O242": [-0.38, 2.04, 0.17], "O247": [-1.51, -1.17, -1.03], "O191": [-0.77, 0.27, 2.06], "O232": [1.91, -0.94, 0.67], "O228": [-0.65, -2.25, 1.04], "Zr24": [-0.43, 2.08, -1.96], "O88": [0.87, -2.72, -0.88], "Al124": [1.14, -2.53, 1.11], "Al131": [-0.89, -2.85, -0.68], "Al133": [0.72, 0.3, 3.13], "Al162": [-0.6, 2.65, 1.78], "Al152": [-2.61, 0.53, 2.23], "Al158": [3.45, -0.9, -0.24], "O116": [-3.01, -1.15, 1.61], "O206": [0.75, 2.14, 2.81], "Zr39": [2.6, 4.69, -1.6], "O44": [4.36, -3.39, -2.46], "O103": [-4.21, -3.56, -3.26], "O192": [3.32, 4.44, -3.52], "O117": [-3.49, 5.32, -1.71], "Zr23": [4.21, 2.69, -4.63], "O93": [-5.31, 3.21, -3.29], "O53": [-3.55, 4.72, -4.38], "O110": [4.97, 5.31, -1.47], "Zr19": [2.02, 5.41, -4.83], "Zr27": [-5.05, -5.4, -3.34], "O215": [5.08, -4.91, -5.14]}}, "change of HSE06's formation energy in a cell of twice the area, eV": 0.22, "higher_forms_without_the_electronic_search": {"HSE06": [{"eV_higher": 0.04, "net_spin_moment_mu_B": 0, "new_bonds_angstrom": {"Zr15–O245": 2.81, "Zr22–O94": 2.75, "O74–Al124": 1.88, "O115–Al168": 2.07, "O191–Zr251": 2.18, "O228–Zr251": 2.39, "O232–Zr251": 2.16, "O238–Zr251": 2.0, "O242–Zr251": 2.07, "O247–Zr251": 1.99}, "broken_bonds_angstrom": {"Zr39–O74": 2.9, "Al124–O176": 2.99}}], "r²SCAN": [{"eV_higher": 0.08, "net_spin_moment_mu_B": 0, "new_bonds_angstrom": {"Zr15–O245": 2.77, "Zr22–O94": 2.56, "O74–Al124": 1.9, "O115–Al168": 2.09, "O191–Zr251": 2.19, "O228–Zr251": 2.38, "O232–Zr251": 2.18, "O238–Zr251": 2.0, "O242–Zr251": 2.09, "O247–Zr251": 2.0}, "broken_bonds_angstrom": {"Al124–O176": 2.95}}]}}], "to_add_to_HSE06's_formation_energies_eV": {"with Zr from amorphous ZrO₂ that is in equilibrium with the element O": 10.32, "with Al from amorphous Al₂O₃ that is in equilibrium with the element O": -7.49}, "agreement_of_the_functionals": {"formation_energies_of_one_sign": "3 of 3"}, "run_times": ["r²SCAN relaxation in our DFT code, 10 runs (250 atoms): 46 to 1,109 s each on 16 vCPUs (AMD EPYC, AMD EPYC 9755, Intel Xeon).", "search of the defect's forms with the learned potential PET-MAD, 2 runs (250 atoms): 199 to 200 s each on 16 vCPUs (AMD EPYC).", "r²SCAN single point with a search for lower states in our DFT code, 5 runs (250 atoms): 138 to 1,384 s each on 16 vCPUs (AMD EPYC, Intel Xeon 6975P-C).", "r²SCAN rough single points on the proposed forms in our DFT code, 2 runs (250 atoms): 40 to 187 s each on 16 vCPUs (Intel Xeon).", "relaxations with a learned potential, and not DFT, 6 runs (250 atoms): 8 to 14 s each on one shared H100.", "HSE06 relaxation in our DFT code, 5 runs (250 atoms): 357 to 1,373 s each on 16 vCPUs (AMD EPYC, Intel Xeon, Intel Xeon 6975P-C).", "HSE06 single point with a search for lower states in our DFT code (250 atoms): 613 s on 32 vCPUs (AMD EPYC).", "HSE06 single point with a search for lower states in our DFT code, 5 runs (250 atoms): 37 to 49 s each on one H100.", "HISS single point with a search for lower states in our DFT code, 3 runs (250 atoms): 53 to 81 s each on one H100.", "HISS single point with a search for lower states in our DFT code (250 atoms): 638 s on 32 vCPUs (AMD EPYC).", "TASK single point with a search for lower states in our DFT code, 3 runs (250 atoms): 14 to 21 s each on one H100.", "TASK single point with a search for lower states in our DFT code (250 atoms): 159 s on 16 vCPUs (AMD EPYC).", "r²SCAN relaxation in our DFT code (250 atoms): 15 s on one H100.", "HSE06 relaxation in our DFT code, 4 runs (500 atoms): 23 to 90 s each on one H100."]}